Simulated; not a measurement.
{"reaction": "Ti(OtBu)4 + H2O → Ti(OH)(OtBu)3 + tBuOH", "what": "Exchange of OtBu in tetrakis(tert-butoxo)titanium with H2O, in the gas", "ligands": {"OtBu": "tert-butoxo", "OH": "hydroxo"}, "about": "Each species is calculated as one uncharged molecule in vacuum, in its lowest form found, whatever its form in a real solid, liquid or vapour. Molecules are chosen to fill series, and some have never been made.", "series": ["Exchange of OtBu in M(OtBu)4 with H2O, in the gas", "Exchange of X in TiX4 with H2O, in the gas", "Exchange of OtBu in Ti(OtBu)4 with a co-reactant, in the gas"], "method": {"program": "The DFT code, in Gaussian basis sets, with all electrons and scalar relativity (X2C).", "structures": "Shapes, conformers and spins were searched with the learned potential OrbMol-v2. The lowest few of each spin were then relaxed in PBE0-D3(BJ), which also gave the harmonic vibrations. That used x2c-TZVPPall on C and H, and the energies' basis on other atoms.", "energies": "Single points on those structures, each with a search for lower electronic states, in x2c-TZVPPall (quadruple zeta from K on) with added diffuse functions, and with no counterpoise correction. Open shells are unrestricted, and so is a singlet where that lowers it. Each species has the spin that is lowest in ωB97M-V, which is the main method. ωB97M(2) is a double hybrid.", "thermal_terms": "An ideal gas at 1 bar, of rigid rotors with PBE0-D3(BJ)'s unscaled harmonic vibrations. The entropy of modes under about 100 cm⁻¹ is damped by Grimme's formula. Only one conformer counts, so entropies and free energies of floppy molecules are rough. All the methods share these terms, and the spin–orbit shift.", "charges_and_bond_orders": "Intrinsic charges and spin populations come from the DFT code's own form of intrinsic atomic orbitals, and bond orders are Wiberg–Mayer indices in similar orbitals.", "spin_orbit_coupling": "Only degenerate radicals' first-order lowering is counted, from their PBE0 orbitals, or for a free atom from the DFT code's built-in PBE atom."}, "check_against_measurements": "This reaction counts as unchecked, as the check had too few cases like it. On 30 measured exchange enthalpies (nearly all the mean, per ligand, of replacing all of a centre's halides, methyls or hydrides with HF or water), ωB97M-V is off by a mean of 5 kJ/mol (11%), and passes the marks that were set beforehand.", "check_of_the_search": "Of 139 random reactions that were searched again, with 2.5 times the effort and other random starts, 0 of 263 species and 2 of 32 saddles came out over 4 kJ/mol lower. The largest fall in a barrier was 41 kJ/mol (13%). The reaction enthalpies moved by a mean of 0.1 kJ/mol (0.04%). That leaves out 1 whose repeat hadn't ended.", "products_less_reactants": {"enthalpy_at_298_K_kJ_per_mol": {"ωB97M-V": 18.0, "PBE0-D3(BJ)": 19.4, "r²SCAN-D4": 17.7, "ωB97M(2)": 21.9}, "agreement": "The 4 values agree on its sign. They span 4 kJ/mol, or 23% of ωB97M-V's.", "its_parts_kJ_per_mol": {"ωB97M-V electronic energy": 18.3, "spin–orbit shift": 0.0, "PBE0-D3(BJ) zero-point energy": 3.4, "heating to 298 K": -3.7}, "PBE0-D3(BJ)_entropy_at_298_K_J_per_mol_K": 40, "ωB97M-V_Gibbs_energy_at_1_bar_kJ_per_mol": {"298 K": 6, "500 K": -5, "700 K": -16}, "D3(BJ)_dispersion's_part_of_PBE0's_value_kJ_per_mol": 15.1}, "barrier": {"path": "One step, in the reactant's spin, in which one molecule of the co-reactant binds to the centre, and passes a hydrogen to the leaving ligand's donor atom. No other mechanism was searched, and one may be faster. Any complex of the two reactants isn't calculated here. Where a Lewis acid meets a base such as NH3 or H2O, the barrier from their complex can be higher by 100 kJ/mol or more.", "search": "It's the lowest found in 48 tries with the learned potential OrbMol-v2, refined in PBE0-D3(BJ). Only the potential's own saddle, which lies close by, was followed downhill to both sides.", "check_against_measurements": "This kind of step is unchecked, as the check had no such case. A check on 9 measured activation energies (of β-hydride elimination from alkyls of B, Al and Ga, and of the decay of SiH4, Si2H6 and GeH4) missed its marks, as only 5 gave a saddle in PBE0. With ωB97M-V added for such saddles, 9 of the same cases give one, and ωB97M-V is off by a mean of 10 kJ/mol (6.3%), and most on Si2H6, whose saddle lies under its products. Its changes between like molecules are 83% off, and too few are clear for a verdict.", "from_the_separate_reactants_to_the_saddle_without_tunnelling": {"enthalpy_at_298_K_kJ_per_mol": {"ωB97M-V": 21.6, "PBE0-D3(BJ)": 21.8, "r²SCAN-D4": 14.0, "ωB97M(2)": 23.1}, "agreement": "The 4 values agree on its sign. They span 9 kJ/mol, or 42% of ωB97M-V's.", "its_parts_kJ_per_mol": {"ωB97M-V electronic energy": 26.8, "spin–orbit shift": 0.0, "PBE0-D3(BJ) zero-point energy": 1.6, "heating to 298 K": -6.8}, "PBE0-D3(BJ)_entropy_at_298_K_J_per_mol_K": -177, "ωB97M-V_Gibbs_energy_at_1_bar_kJ_per_mol": {"298 K": 74, "500 K": 110, "700 K": 144}, "D3(BJ)_dispersion's_part_of_PBE0's_value_kJ_per_mol": -16.2}, "saddle_in_PBE0-D3(BJ)": {"imaginary_wavenumber_cm⁻¹": 649, "breaking": [{"bond": "O–H", "length_Å": 1.294, "order": 0.34}, {"bond": "Ti–O", "length_Å": 2.061, "order": 0.42}], "forming": [{"bond": "O–H", "length_Å": 1.12, "order": 0.49}, {"bond": "Ti–O", "length_Å": 2.115, "order": 0.39}], "moving_hydrogen's_intrinsic_charge_e": 0.37, "centre's_intrinsic_charge_e": 1.52, "atoms_Å": "Ti 0.000 0.000 0.000; C 2.171 -2.853 0.790; C 2.201 -1.515 1.518; C 3.366 -0.670 1.020; C 2.296 -1.735 3.021; O 0.993 -0.834 1.254; H 3.100 -3.403 0.951; H 1.344 -3.464 1.156; H 2.040 -2.691 -0.280; H 4.318 -1.164 1.224; H 3.278 -0.512 -0.055; H 3.369 0.304 1.513; H 1.436 -2.307 3.373; H 3.204 -2.284 3.276; H 2.312 -0.781 3.551; C -1.764 -3.094 -0.375; C -2.278 -1.972 0.515; C -3.758 -1.725 0.263; C -2.027 -2.286 1.982; O -1.596 -0.780 0.179; H -2.279 -4.031 -0.153; H -1.929 -2.847 -1.425; H -0.694 -3.240 -0.220; H -4.112 -0.895 0.876; H -3.926 -1.477 -0.787; H -4.346 -2.612 0.508; H -2.405 -1.478 2.611; H -0.957 -2.391 2.166; H -2.528 -3.212 2.270; C -0.422 3.783 2.085; C 0.088 2.359 2.233; C -0.910 1.502 2.999; C 1.443 2.341 2.916; O 0.264 1.826 0.919; H 0.281 4.379 1.500; H -0.544 4.251 3.063; H -1.390 3.795 1.578; H -0.542 0.479 3.082; H -1.873 1.484 2.485; H -1.066 1.898 4.005; H 1.812 1.319 2.984; H 1.372 2.753 3.925; H 2.161 2.933 2.347; C 2.021 -1.596 -3.226; C 1.057 -0.479 -2.854; C -0.285 -0.676 -3.543; C 1.644 0.883 -3.194; O 0.866 -0.544 -1.455; H 2.217 -1.594 -4.300; H 1.602 -2.566 -2.953; H 2.970 -1.469 -2.701; H -0.714 -1.640 -3.264; H -0.973 0.115 -3.246; H -0.167 -0.651 -4.628; H 2.595 1.021 -2.677; H 1.819 0.969 -4.268; H 0.956 1.669 -2.881; O -0.863 1.629 -1.037; H -0.416 2.111 0.077; H -1.815 1.534 -1.088"}}, "rates": {"method": "Transition-state theory for this one path, with no tunnelling or recrossing, for a free precursor molecule in 100 Pa of the co-reactant. It's capped where the step or its reverse would outrun the collisions of hard spheres 5 Å across. Where the two bind by over about 90 kJ/mol, most of the precursor can be held as their complex, and reacts more slowly than this. It's the forward rate alone, in the high-pressure limit, so a small molecule at a reactor's pressure can be far slower, and a surface far faster. The rates aren't checked against measurements, and an error of 10 kJ/mol changes one 8-fold at 300 °C. The methods share their entropies, whose error can be tenfold too, and isn't in the spread.", "200 °C": {"log10_of_the_rate_per_s": {"ωB97M-V": -1.6, "PBE0-D3(BJ)": -1.6, "r²SCAN-D4": -0.7, "ωB97M(2)": -1.7}, "spread_across_methods_in_powers_of_ten": 1.0, "in_ωB97M-V": {"set_by": "the saddle", "ΔH_kJ_per_mol": 22, "log10_of_the_prefactor_of_exp(−ΔH/RT)_per_s": 0.8}}, "300 °C": {"log10_of_the_rate_per_s": {"ωB97M-V": -1.1, "PBE0-D3(BJ)": -1.1, "r²SCAN-D4": -0.4, "ωB97M(2)": -1.2}, "spread_across_methods_in_powers_of_ten": 0.8, "in_ωB97M-V": {"set_by": "the saddle", "ΔH_kJ_per_mol": 22, "log10_of_the_prefactor_of_exp(−ΔH/RT)_per_s": 1.0}}, "400 °C": {"log10_of_the_rate_per_s": {"ωB97M-V": -0.7, "PBE0-D3(BJ)": -0.7, "r²SCAN-D4": -0.1, "ωB97M(2)": -0.8}, "spread_across_methods_in_powers_of_ten": 0.7, "in_ωB97M-V": {"set_by": "the saddle", "ΔH_kJ_per_mol": 23, "log10_of_the_prefactor_of_exp(−ΔH/RT)_per_s": 1.1}}}, "species": [{"species": "Ti(OtBu)4", "name": "tetrakis(tert-butoxo)titanium", "formula": "C16H36O4Ti", "spin": "singlet", "starts_relaxed": {"by the learned potential": 48, "by DFT, until clearly higher": 2}, "in_PBE0-D3(BJ)": {"bonds_to_the_centre": [{"ligand": "OtBu", "count": 3, "distances_Å": {"Ti–O": 1.784}, "bond_order": 0.99, "relaxed_force_constant_N_per_m": 359, "ligand's_intrinsic_charge_e": -0.36}, {"ligand": "OtBu", "count": 1, "distances_Å": {"Ti–O": 1.801}, "bond_order": 0.95, "relaxed_force_constant_N_per_m": 336, "ligand's_intrinsic_charge_e": -0.38}], "angles_degrees": {"O–Ti–O": [108, 109, 110, 111]}, "centre's_charge_e": {"intrinsic": 1.48, "Bader": 2.32}, "dipole_moment_D": 1.62, "highest_filled_level_eV": -7.27, "orbital_gap_eV": 6.83, "zero_point_energy_kJ_per_mol": 1320.4, "entropy_at_298_K_J_per_mol_K": 778, "strongest_harmonic_infrared_bands_[cm⁻¹,km/mol]": [[1038, 605], [1048, 558], [1052, 402], [1215, 763], [3135, 497]], "atoms_Å": "Ti 0.000 0.000 0.000; C 2.161 -3.072 0.700; C 2.250 -1.683 1.317; C 3.409 -0.900 0.715; C 2.390 -1.777 2.829; O 1.049 -0.998 1.042; H 3.067 -3.646 0.899; H 1.310 -3.615 1.116; H 2.029 -2.996 -0.381; H 4.359 -1.404 0.902; H 3.273 -0.797 -0.363; H 3.454 0.100 1.150; H 1.535 -2.307 3.254; H 3.301 -2.311 3.103; H 2.428 -0.779 3.268; C -1.904 -3.122 -0.678; C -2.394 -1.944 0.153; C -3.822 -1.579 -0.224; C -2.292 -2.261 1.638; O -1.581 -0.828 -0.130; H -2.516 -4.008 -0.498; H -1.952 -2.881 -1.741; H -0.870 -3.360 -0.422; H -4.152 -0.713 0.353; H -3.879 -1.326 -1.284; H -4.502 -2.409 -0.026; H -2.638 -1.413 2.230; H -1.255 -2.468 1.907; H -2.900 -3.132 1.892; C -1.002 3.628 1.712; C -0.336 2.285 1.979; C -1.200 1.434 2.900; C 1.049 2.481 2.579; O -0.191 1.631 0.738; H -0.392 4.217 1.025; H -1.129 4.191 2.638; H -1.982 3.476 1.258; H -0.723 0.468 3.081; H -2.176 1.259 2.442; H -1.352 1.927 3.862; H 1.527 1.513 2.740; H 0.991 3.003 3.537; H 1.673 3.066 1.901; C 1.172 -1.611 -3.117; C 0.744 -0.156 -2.986; C -0.656 0.044 -3.550; C 1.740 0.760 -3.682; O 0.735 0.193 -1.620; H 1.207 -1.915 -4.165; H 0.469 -2.261 -2.593; H 2.164 -1.752 -2.685; H -1.372 -0.580 -3.012; H -0.961 1.086 -3.439; H -0.690 -0.218 -4.609; H 2.734 0.630 -3.252; H 1.791 0.540 -4.750; H 1.444 1.802 -3.554"}}, {"species": "H2O", "name": "water", "formula": "H2O", "smiles": "O", "spin": "singlet"}, {"species": "Ti(OH)(OtBu)3", "name": "tris(tert-butoxo)(hydroxo)titanium", "formula": "C12H28O4Ti", "spin": "singlet", "starts_relaxed": {"by the learned potential": 48, "by DFT, until clearly higher": 2}, "in_PBE0-D3(BJ)": {"bonds_to_the_centre": [{"ligand": "OH", "count": 1, "distances_Å": {"Ti–O": 1.825}, "bond_order": 0.93, "relaxed_force_constant_N_per_m": 332, "ligand's_intrinsic_charge_e": -0.43}, {"ligand": "OtBu", "count": 3, "distances_Å": {"Ti–O": 1.781}, "bond_order": 1.0, "relaxed_force_constant_N_per_m": 359, "ligand's_intrinsic_charge_e": -0.35}], "angles_degrees": {"O–Ti–O": [107, 108, 110, 111]}, "centre's_charge_e": {"intrinsic": 1.5, "Bader": 2.33}, "dipole_moment_D": 2.27, "highest_filled_level_eV": -7.56, "orbital_gap_eV": 7.0, "zero_point_energy_kJ_per_mol": 1024.2, "entropy_at_298_K_J_per_mol_K": 683, "strongest_harmonic_infrared_bands_[cm⁻¹,km/mol]": [[730, 192], [1047, 589], [1052, 465], [1213, 464], [3137, 260]], "atoms_Å": "Ti 0.000 0.000 0.000; O -0.614 0.970 -1.419; H -0.839 0.636 -2.286; C -1.627 1.026 3.071; C -0.171 1.351 2.770; C 0.758 0.481 3.606; C 0.115 2.825 3.011; O 0.078 1.092 1.405; H -1.833 -0.023 2.848; H -1.858 1.212 4.121; H -2.284 1.642 2.456; H 0.607 0.663 4.672; H 0.569 -0.575 3.407; H 1.799 0.700 3.364; H 1.153 3.053 2.765; H -0.063 3.089 4.055; H -0.529 3.440 2.380; C 3.504 0.710 0.152; C 3.016 -0.698 -0.157; C 3.314 -1.637 1.004; C 3.641 -1.217 -1.443; O 1.619 -0.663 -0.347; H 3.269 1.380 -0.677; H 3.014 1.092 1.049; H 4.584 0.721 0.312; H 4.389 -1.706 1.181; H 2.837 -1.274 1.915; H 2.935 -2.637 0.787; H 3.394 -0.555 -2.274; H 3.262 -2.214 -1.671; H 4.728 -1.270 -1.352; C -0.588 -3.525 -0.584; C -1.225 -2.766 0.572; C -2.715 -3.058 0.656; C -0.534 -3.112 1.883; O -1.077 -1.382 0.337; H -0.674 -4.603 -0.435; H -1.082 -3.266 -1.522; H 0.469 -3.266 -0.666; H -3.166 -2.485 1.468; H -2.893 -4.119 0.839; H -3.207 -2.777 -0.276; H 0.528 -2.870 1.826; H -0.977 -2.545 2.704; H -0.634 -4.176 2.107"}}, {"species": "tBuOH", "name": "tert-butanol", "formula": "C4H10O", "smiles": "CC(C)(C)O", "spin": "singlet"}], "run_times": ["search over shapes, conformers and spins, with the learned potential OrbMol-v2, 4 runs (3 to 57 atoms): 13 to 612 s each on 4 vCPUs (AMD EPYC, Intel Xeon).", "PBE0-D3(BJ) relaxations and vibrations, in the DFT code (57 atoms): 736 s on 32 vCPUs (AMD EPYC).", "single points in four functionals, with PBE0's charges and bond orders, in the DFT code, 2 runs (57 to 60 atoms): 264 to 539 s each on 32 vCPUs (AMD EPYC).", "PBE0-D3(BJ) relaxations and vibrations, in the DFT code, 2 runs (3 to 15 atoms): 7 to 30 s each on 4 vCPUs (AMD EPYC).", "single points in four functionals, with PBE0's charges and bond orders, in the DFT code, 2 runs (3 to 15 atoms): 13 to 38 s each on 4 vCPUs (AMD EPYC).", "PBE0-D3(BJ) relaxations and vibrations, in the DFT code (45 atoms): 835 s on 16 vCPUs (AMD EPYC).", "single points in four functionals, with PBE0's charges and bond orders, in the DFT code (45 atoms): 268 s on 16 vCPUs (AMD EPYC).", "search for the saddle point, with the learned potential OrbMol-v2 (60 atoms): 3,968 s on 4 vCPUs (AMD EPYC).", "PBE0-D3(BJ) saddle search and vibrations, in the DFT code (60 atoms): 725 s on 32 vCPUs (AMD EPYC)."]}